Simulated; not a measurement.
{"formula": "Ba2CrCl6", "space_group": "P2_1/c", "property": "magnetic ground state among collinear orders", "method": {"name": "r²SCAN+U+rVV10 (U = 1 eV on Cr)", "program": "dft", "known_error": "On oxides and halides with a U in our tests, it told rightly whether a magnet has a net moment or is an antiferromagnet in 158 of 184, missed measured ordered moments by 0.3 μB on average, and gave an order to 10 of 11 that really have none. Its competing phases and elements may have used any of our builds. Put on one zero, their energies agreed within 0.13 meV per atom in nine of ten, but about one magnetic run in fifty ended in another state."}, "notes": ["The moments are spins alone, and a site's is that within a sphere whose radius is about 0.4 of its atom's shortest bond.", "In our tests on five chlorides and bromides, the gap in r²SCAN with a U was up to 1.5 eV too narrow."], "caution": "Some of these results are doubtful; see the notes after them.", "structure": {"cell": {"a": 6.395, "b": 8.212, "c": 11.278, "beta": 122.89}, "sites": [["Ba", "4e", 0.2902, 0.1111, 0.7366], ["Cr", "2a", 0, 0, 0], ["Cl", "4e", 0.161, 0.0187, 0.2466], ["Cl", "4e", 0.2163, 0.6914, 0.0525], ["Cl", "4e", 0.3597, 0.1514, 0.0409]], "relaxed_in": "r²SCAN+U+rVV10 (U = 1 eV on Cr)", "starting_structure": "a calculated one from the Alexandria database"}, "values": {"magnetic_order": "ferromagnetic", "kind_of_order_is_decided_in_this_method": false, "net_moment_μB_per_formula_unit": 4.0, "magnetisation_T": 0.19, "site_moments_μB": {"Cr": 3.43}, "list_of_orders": [{"order": "spins opposed in all of the Cr–Cr pairs at 6.39 Å and none at 6.98 Å", "energy_meV_per_magnetic_atom": 0.0}, {"order": "parallel spins", "energy_meV_per_magnetic_atom": 0}, {"order": "spins opposed in none of the Cr–Cr pairs at 6.39 Å and half at 6.98 Å", "energy_meV_per_magnetic_atom": 0.0}, {"order": "spins opposed in all of the Cr–Cr pairs at 6.39 Å and half at 6.98 Å", "energy_meV_per_magnetic_atom": 0.1}]}, "ground_state": {"method": "r²SCAN+U+rVV10", "program": "dft", "energy_above_hull_meV_per_atom": 1}, "notes_on_the_results": {"notes": ["By their coarse meshes of k-points, the list's energies can be several meV off.", "The lowest orders that were compared lie within 1 meV per magnetic atom of each other, so in this method the crystal would order only below about 10 K, if at all, unless other pairs of spins couple more strongly.", "The magnetic order is undecided, since the lowest states are too close to rank with confidence. One of them has opposed spins and no net moment, and the values are for another.", "This is the lowest state found from six collinear starts. The list's distances and energies, per Cr, are from rougher runs with fewer k-points, on the structure relaxed from parallel spins. With the full k-points, and relaxed only where that promised a gain, the best other state lies within 0.1 meV per Cr of it. In the rougher runs, an opposed order at +0.4 meV per Cr has a gap in r²SCAN+U+rVV10 that is 0.09 eV wider than parallel spins'. The list leaves out further states, from +0.4 up.", "The electrons with a U may settle in several states, and this is the lowest that a search found in this cell."]}}